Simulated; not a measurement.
{"formula": "Ni4B3", "space_group": "C2/c", "property": "surface energy and work function", "of": {"face": "(1 1 0)", "termination": "B, with B at 0.30 Å and 2 Ni at 0.50 Å beneath it as cut"}, "method": {"name": "r²SCAN on a slab", "program": "dft", "known_error": "In our r²SCAN tests, work functions were 0.2 eV too low on average and up to 0.7 (37 faces of 16 crystals), and five elements' mean surface energies within 21% of measurement; compounds' are untested."}, "notes": ["The slab has no spin, so any moment that Ni would take up at the face is left out.", "The surface stress is rough: in our test on one face of a metal, it went from 0.8 to 1.9 N/m with the mesh and the thickness.", "The slab is bare and stoichiometric. A learned potential (PET-OMat) chose its cut and starting positions, from which r²SCAN relaxed it. A reconstruction may have been missed, and no other thickness was tried."], "structure": {"cell": {"a": 6.302, "b": 4.856, "c": 7.795, "beta": 101.69}, "sites": [["Ni", "8f", 0.0455, 0.2479, 0.4959], ["Ni", "8f", 0.207, 0.4287, 0.7914], ["B", "4e", 0, 0.9191, 0.25], ["B", "8f", 0.2353, 0.0759, 0.9399]], "relaxed_in": "r²SCAN", "starting_structure": "a measured one from the Crystallography Open Database", "slab": {"atoms": 42, "thickness_A": 11.4, "surface_cell": {"a": 3.98, "b": 7.8, "gamma": 80.8}}}, "values": {"surface_energy_J_per_m2": 2.19, "work_function_eV": 5.37, "tensile_surface_stress_averaged_over_directions_N_per_m": 4.2, "outer_atoms_move_out_from_slab_middle_A": {"B": -0.17}}, "ground_state": {"method": "r²SCAN", "program": "dft", "energy_above_hull_meV_per_atom": 0, "magnetic_order": "none"}, "notes_on_the_results": {"notes": ["The cut breaks 39.2 Ni–B (2.06 to 2.47 Å), 29.4 Ni–Ni (2.48 to 2.60 Å) and 9.8 B–B (1.87 to 1.92 Å) bonds per nm², for the two new faces together.", "Another cut of this face gives 2.21 J/m²."]}, "run_times": {"this_property": ["The learned potential PET-OMat, first guess at the structure, which DFT may not use (14 atoms): 12 s on 4 vCPUs (AMD EPYC).", "The learned potential PET-OMat, screening and relaxations of candidate slabs, 3 runs (at most 112 atoms): from 42 s (1 face) to 4.8 min (13 faces) on 16 vCPUs (AMD EPYC), summing to 7.0 min.", "r²SCAN relaxation in a fixed cell, 4 runs (cell with vacuum): from 2.9 min (28 atoms, 100 k-points, 5 steps) to 6.3 min (42 atoms, 50 k-points, 6 steps) on 16 vCPUs, summing to 21 min.", "r²SCAN single point, 7 runs: from 43 s (14 atoms, 1,764 k-points) to 2.8 min (42 atoms, 98 k-points, cell with vacuum) on 16 vCPUs, summing to 13 min.", "Together these used 11 vCPU-hours.", "These runs were for 4 cuts of its faces together."]}}